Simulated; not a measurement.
{"formula": "Ba2SnRuO6", "space_group": "Fm-3m", "property": "magnetic ground state among collinear orders", "method": {"name": "r²SCAN", "program": "dft", "known_error": "On oxides and halides that come out as metals without a U in our tests, it told rightly whether a magnet has a net moment or is an antiferromagnet in 25 of 44, and gave moments to 32 of 38 that have no magnetic order. Its competing phases and elements may have used any of our builds. Put on one zero, their energies agreed within 0.13 meV per atom in nine of ten, but about one magnetic run in fifty ended in another state."}, "notes": ["The moments are spins alone, and a site's is that within a sphere whose radius is about 0.4 of its atom's shortest bond. That holds only a third to three quarters of a 4d or 5d ion's spin.", "The values with spin–orbit coupling rest on a further run, with no atom moved and the spins started along c. All the others leave it out.", "Without a U, r²SCAN can turn an insulating oxide or halide with moments into a metal.", "The magnetic orders were compared without spin–orbit coupling, which is strong on Ru, and can change which is lowest.", "r²SCAN can give a metal moments that are too large, or that the real one lacks, and can choose the wrong order."], "caution": "Some of these results are doubtful; see the notes after them.", "structure": {"cell": {"a": 8.164}, "sites": [["Ba", "8c", 0.25, 0.25, 0.25], ["Sn", "4a", 0, 0, 0], ["Ru", "4b", 0.5, 0.5, 0.5], ["O", "24e", 0.2525, 0, 0]], "relaxed_in": "r²SCAN", "starting_structure": "a calculated one from the Alexandria database"}, "values": {"magnetic_order": "antiferromagnetic", "kind_of_order_is_decided_in_this_method": true, "net_moment_μB_per_formula_unit": 0.0, "site_moments_μB": {"Ru": [1.11, -1.11], "O": [0.14, -0.14, 0.03, -0.03]}, "with_spin_orbit": {"sizes_of_spin_moments_μB": {"Ru": 1.1}}, "without_it_on_the_same_k_points": {"sizes_of_spin_moments_μB": {"Ru": 1.11}}, "list_of_orders_from_another_structure_or_filling": [{"order": "spins opposed in 7/12 of the Ru–Ru pairs at 5.77 Å", "energy_meV_per_magnetic_atom": -36}, {"order": "spins opposed in half of the Ru–Ru pairs at 5.77 Å", "energy_meV_per_magnetic_atom": -5.0}, {"order": "the ground state's order (spins opposed in 2/3 of the Ru–Ru pairs at 5.77 Å)", "energy_meV_per_magnetic_atom": -2.1}, {"order": "parallel spins", "energy_meV_per_magnetic_atom": 0}]}, "ground_state": {"method": "r²SCAN", "program": "dft", "energy_above_hull_meV_per_atom": 61}, "notes_on_the_results": {"notes": ["By their coarse meshes of k-points, the list's energies can be several meV off.", "The runs in the list of orders had another structure, spin state or filling of the orbitals than the ground state, so their energies don't measure the coupling of its spins.", "Spins are opposed in 2/3 of the Ru–Ru pairs at 5.77 Å and in none at 8.16 Å. The spins form alternating (100) layers, 4.1 Å apart.", "This is the lowest state found from nine collinear starts. The list's distances and energies, per Ru, are from rougher runs with fewer k-points, on the structure to which parallel spins first relaxed. With the two compared states relaxed and with the full k-points, this state lies 24 meV per Ru below parallel spins. The order that is lowest in the list ends 7.4 meV per Ru above this one. The list leaves out the state without moments, which lies at +458.", "Parallel spins gain 54 meV per Ru on leaving the crystal's symmetry, under which the electrons share a degenerate level's orbitals equally. That comes from filling some of those orbitals rather than others, together with the distortion, and mostly from the filling if the atoms hardly move. The comparison of the orders allows for it.", "In its magnetic order, a distortion strains the crystal by up to 1.2% and shifts atoms by up to 0.04 Å, which is averaged out in the structure that is given. Before that averaging, Ru has 6 O (2 at 1.95 and 4 at 2.05 Å)."]}}